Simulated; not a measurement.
{"formula": "K2Mn3S4", "space_group": "P2/c", "property": "magnetic ground state among collinear orders", "method": {"name": "r²SCAN", "program": "dft", "known_error": "On insulators without a U in our tests, it told rightly whether a magnet has a net moment or is an antiferromagnet in 124 of 135, missed measured ordered moments by 0.4 μB on average, and gave an order to 9 of 22 that really have none. Its competing phases and elements may have used one too. Put on one zero, their energies agreed within 0.13 meV per atom in nine of ten, but about one magnetic run in fifty ended in another state."}, "notes": ["The moments are spins alone, and a site's is that within a sphere whose radius is about 0.4 of its atom's shortest bond.", "A label such as Mn1 counts that element's sites, in the structure's order."], "caution": "Some of these results are doubtful; see the notes after them.", "values": {"magnetic_order": "antiferromagnetic", "kind_of_order_is_decided_in_this_method": true, "net_moment_μB_per_formula_unit": 0.0, "site_moments_μB": {"Mn1": [4.08, -4.08], "Mn2": [3.95, -3.95]}, "list_of_orders": [{"order": "the ground state's order (spins opposed in all of the Mn2–Mn2 pairs at 2.87 Å, all of the Mn1–Mn2 pairs at 2.92 Å and all at 6.66 Å)", "energy_meV_per_magnetic_atom": -402}, {"order": "spins opposed in all of the Mn2–Mn2 pairs at 2.87 Å, all of the Mn1–Mn2 pairs at 2.92 Å and none at 6.66 Å", "energy_meV_per_magnetic_atom": -401}, {"order": "spins opposed in all of the Mn2–Mn2 pairs at 2.87 Å, half of the Mn1–Mn2 pairs at 2.92 Å and half at 6.66 Å", "energy_meV_per_magnetic_atom": -360}, {"order": "parallel spins", "energy_meV_per_magnetic_atom": 0}]}, "structure": {"cell": {"a": 7.211, "b": 5.718, "c": 11.077, "beta": 112.48}, "sites": [["K", "2a", 0, 0, 0], ["K", "2e", 0, 0.4872, 0.25], ["Mn", "2f", 0.5, 0.7504, 0.25], ["Mn", "4g", 0.4994, 0.2499, 0.0134], ["S", "4g", 0.291, 0.0236, 0.8307], ["S", "4g", 0.2912, 0.4756, 0.5653]], "relaxed_in": "r²SCAN", "starting_structure": "a calculated one from the Materials Project"}, "ground_state": {"method": "r²SCAN", "program": "dft", "energy_above_hull_meV_per_atom": 0}, "notes_on_the_results": {"notes": ["By their coarse meshes of k-points, the list's energies can be several meV off.", "Spins are opposed in all of the Mn2–Mn2 pairs at 2.87 Å and in all of the Mn1–Mn2 pairs at 2.92 Å. The spins form alternating (012) layers, 1.9 Å apart.", "This is the lowest state found from 35 collinear starts. The list's distances and energies, per Mn, are from rougher runs with fewer k-points, on one structure close to the final one. With the two compared states relaxed and with the full k-points, this state lies 314 meV per Mn below parallel spins. The list leaves out further states, from −351 up.", "Without a U, the gap in r²SCAN of a compound with moments on an open d shell can be several times too narrow."]}}